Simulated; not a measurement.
{"formula": "MoPd9Au2", "space_group": "P4/mmm", "property": "electric field gradients and quadrupole couplings", "method": {"name": "r²SCAN", "program": "our DFT code", "known_error": "These runs use our DFT code's usual PAW data, as the ground state did."}, "notes": ["The gradients are for atoms at rest. Vzz is the tensor's principal value of largest size. A coupling is the size of eQVzz/h, for the isotope's tabulated quadrupole moment Q (Stone, IAEA, INDC(NDS)-0833, 2021). A site's number counts its element's sites in the structure's order.", "Spin–orbit coupling is left out, which can move the gradients at and beside Au. In our tests it moved some heavy elements' by next to nothing, and Bi's in Bi₂Se₃ by over half.", "The gradients are those of the magnetic state, whose order, uneven filling of the orbitals or slight distortion can give a site a gradient or an asymmetry that the structure's symmetry forbids. Where it makes a site's atoms differ, the largest is given. An NQR line leaves out the hyperfine field of that order, which would split it."], "caution": "Some of these results are doubtful; see the notes after them.", "values": {"sites": {"Mo": {"Vzz_1e21_V_per_m2": 1.33, "asymmetry": 0.0, "isotope": "95Mo", "quadrupole_coupling_size_MHz": 0.708, "highest_NQR_line_MHz": 0.212}, "Pd1": {"Vzz_1e21_V_per_m2": -8.32, "asymmetry": 0.0, "isotope": "105Pd", "quadrupole_coupling_size_MHz": 133, "highest_NQR_line_MHz": 39.8}, "Pd2": {"Vzz_1e21_V_per_m2": -3.73, "asymmetry": 0.33, "isotope": "105Pd", "quadrupole_coupling_size_MHz": 59.5, "highest_NQR_line_MHz": 17.5}, "Pd3": {"Vzz_1e21_V_per_m2": 1.72, "asymmetry": 0.0, "isotope": "105Pd", "quadrupole_coupling_size_MHz": 27.5, "highest_NQR_line_MHz": 8.25}, "Pd4": {"Vzz_1e21_V_per_m2": -5.46, "asymmetry": 0.32, "isotope": "105Pd", "quadrupole_coupling_size_MHz": 87.2, "highest_NQR_line_MHz": 25.6}, "Au": {"Vzz_1e21_V_per_m2": 2.86, "asymmetry": 0.0, "Vzz_axis": "along c", "isotope": "197Au", "quadrupole_coupling_size_MHz": 37.8, "highest_NQR_line_MHz": 18.9}}}, "structure": {"cell": {"a": 3.931, "c": 11.906}, "sites": [["Mo", "1a", 0, 0, 0], ["Pd", "1c", 0.5, 0.5, 0], ["Pd", "2e", 0, 0.5, 0.5], ["Pd", "2h", 0.5, 0.5, 0.3274], ["Pd", "4i", 0, 0.5, 0.1568], ["Au", "2g", 0, 0, 0.332]], "relaxed_in": "r²SCAN", "starting_structure": "a calculated one from the Alexandria database"}, "ground_state": {"method": "r²SCAN", "program": "our DFT code", "energy_above_hull_meV_per_atom": 25, "magnetic_order": "antiferromagnetic", "kind_of_order_is_decided_in_this_method": false}, "notes_on_the_results": {"notes": ["By Löwdin's projections in our DFT code, Au's d orbitals hold 9.71 electrons, and dxy + dx²−y² − (dxz + dyz)/2 − dz² is +0.01, with z along the axis of Vzz. These counts move charge from anions to cations, so they compare only between sites with like neighbours, and to about 0.03 electron. A positive imbalance makes Vzz more positive, but uneven p orbitals, which aren't counted, often outweigh it.", "The gradient at Pd1, Pd2, Pd3 and Pd4 is what is left of large parts that cancel. In our repeats of gradients over 0.3 × 10²¹ V/m² that passed our other checks, our DFT code's and VASP's sizes differed by over a quarter at 3 of 36 sites of Pd.", "The gradient at Au is less sure than the known error says. Those of linear gold(I) were 11 to 38% too small, and those of square-planar gold(III) up to 1.9 mm/s off, most of all where the measured one is near zero.", "At Mo, Pd1, Pd2, Pd3 and Pd4, a coarser mesh of k-points may change the gradient by up to a quarter, or by 0.04 × 10²¹ V/m² where it is small.", "The remaining notes are on the crystal's structure and ground state.", "The magnetic order is undecided, since the lowest states are too close to rank with confidence. DFT often gives a metal weak moments that the real one lacks, so this one's may not be real."]}, "run_times": {"this_property": ["Our DFT code, r²SCAN single point with electric field gradients (24 atoms, 512 k-points, spin-polarised): 5.0 min on 16 vCPUs (Intel Xeon).", "Our DFT code, r²SCAN single point with electric field gradients on a coarser k-mesh as a check (24 atoms, 243 k-points, spin-polarised): 2.9 min on 16 vCPUs (Intel Xeon).", "Our DFT code, r²SCAN single point (24 atoms, 400 k-points, spin-polarised): 2.5 min on 16 vCPUs (AMD EPYC).", "Together these used 2.8 vCPU-hours."]}}